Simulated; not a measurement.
{"subject": "Segregation of W in place of Al to the Σ5 (310)[001] symmetric tilt boundary of NiAl (CsCl type)", "series": ["Guests in place of Al at the Σ5 (310)[001] symmetric tilt boundary of NiAl (CsCl type), in which the guest changes", "W in place of Al at the grain boundaries of NiAl (CsCl type), in which the boundary changes"], "method": "Plane-wave PAW r²SCAN, at a cutoff of 480 eV, with no spin–orbit coupling, zero-point energy or entropy. The periodic cell has 168 sites and one guest for every 0.78 nm² of the boundary, 8.6 Å from its images. Its size is fixed, and its second boundary, whose atoms are held, is 13.1 Å away. The learned potential PET-MAD proposed forms at the boundary from 34 starts. r²SCAN relaxed 4 of those forms, mostly the likeliest to be lowest. The perfect crystal, in a cell of 128 sites, was searched likewise. Throughout, the perfect crystal included, the guest replaces one Al atom. It may prefer another sort of site, which isn't compared here. A guest beside a vacancy wasn't tried, and a large one may lie lower there. Relaxations ran to 0.015 eV/Å, looser than the program's default, on 5 k-points with a Gaussian smearing of 0.25 eV. Each energy is a single point on 28 k-points, at a smearing of 0.15 eV, with a search for lower electronic states, extrapolated to no smearing. In those the program solves a few k-points and interpolates to the rest, which isn't its default, and the search's trials take a coarser mesh. The other cells' meshes are about as dense. The other methods are such single points on r²SCAN's lowest structures, scaled to their own volume of NiAl: PBEsol (360 eV, lengths × 0.9993) and RPBE (360 eV, lengths × 1.0186). Neighbours are an element's atoms up to 1.25 times as far as its nearest. A Bader charge is left out where the program warned that the basins are ill-defined. A segregation energy is a form's energy less that of the guest's lowest form in the perfect crystal, so a negative one means that the boundary binds it. Whether the guest would dissolve or precipitate isn't tested.", "known_errors": "In our tests on 6 cases in conducting compounds, twice the area moved the lowest segregation energy by 0.03 eV on average (3% of the mean size, and at most 0.05 eV), and the change in the work of separation by 0.02 eV on average (2% of the mean size, and at most 0.03 eV). Harder searches on other potentials found a form over 0.05 eV lower, in the bulk or at the boundary, in 1 of 20 random cases, and on the faces in 1 of 20. The wider cells were of NiAl, RuAl and TiN, the searches were in those, ZrN and TaN, and neither had a silicide or an antisite.", "lab_check": "Too few measurements could be compared to pass or fail our segregation energies in conducting compounds. Against the only one, a loosely measured free energy in NiAl, r²SCAN bound the guest too strongly, by 438% of the measured size.", "clean_boundary": {"method": "r²SCAN", "crystal": "CsCl type", "sigma": 5, "disorientation_deg": 36.87, "energy_J_m2": 1.22, "excess_volume_A": 0.39, "work_of_separation_J_m2": 3.52, "roomiest_hole_radius_A": 2.18, "roomiest_hole_radius_in_the_bulk_A": 1.6, "repeat_in_coincidence_cells": 1, "found_by": "A search of 664 trials on interatomic potentials, ranked by the learned PET-MAD, varied the grains' slide, the boundary's number of atoms and its repeat, at the crystal's composition. r²SCAN relaxed the lowest candidates, and this is the lowest of those that ended soundly, or the simplest that ties with it."}, "in_the_perfect_crystal": [{"form": "in place of Al", "r²SCAN": {"site_without_the_guest": {"neighbours": "8 Ni at a mean 2.48 Å and 6 Al at a mean 2.86 Å", "Voronoi_volume_A3": 11.7}, "guest_to_neighbours_A": {"Ni": [2.48, 2.48, 2.48, 2.48, 2.49, 2.49, 2.49, 2.49], "Al": [2.89, 2.89, 2.89, 2.89, 2.89, 2.89]}, "guest_Voronoi_volume_A3": 11.9, "largest_move_of_the_host_A": 0.02, "guest_Bader_charge_e": 0.4}}], "at_the_boundary": [{"form": "in place of Al, 1.9 Å from the plane", "such_places_per_nm2": 7.71, "r²SCAN": {"site_without_the_guest": {"neighbours": "8 Ni at a mean 2.51 Å and 5 Al at a mean 2.89 Å", "Voronoi_volume_A3": 12.5}, "guest_to_neighbours_A": {"Ni": [2.43, 2.43, 2.53, 2.53, 2.53, 2.53, 2.56, 2.56], "Al": [2.83, 2.88, 2.88, 2.93, 3.09]}, "guest_Voronoi_volume_A3": 12.6, "largest_move_of_the_host_A": 0.06, "segregation_energy_eV": -0.41}}, {"form": "in place of Al, on the plane (the roomiest site)", "such_places_per_nm2": 3.86, "r²SCAN": {"site_without_the_guest": {"neighbours": "8 Ni at a mean 2.59 Å and 6 Al at a mean 2.96 Å", "Voronoi_volume_A3": 13.8}, "guest_to_neighbours_A": {"Ni": [2.59, 2.59, 2.59, 2.59, 2.64, 2.64, 2.64, 2.64], "Al": [2.8, 2.8, 2.86, 2.86, 3.12, 3.12]}, "guest_Voronoi_volume_A3": 13.8, "largest_move_of_the_host_A": 0.07, "segregation_energy_eV": -0.33}}, {"form": "in place of Al, 2.9 Å from the plane (the tightest site)", "such_places_per_nm2": 7.71, "r²SCAN": {"site_without_the_guest": {"neighbours": "8 Ni at a mean 2.45 Å and 6 Al at a mean 2.90 Å", "Voronoi_volume_A3": 11.5}, "guest_to_neighbours_A": {"Ni": [2.42, 2.42, 2.45, 2.45, 2.48, 2.48, 2.52, 2.52], "Al": [2.89, 2.89, 2.89, 2.92, 2.94, 3.0]}, "guest_Voronoi_volume_A3": 11.8, "largest_move_of_the_host_A": 0.09, "segregation_energy_eV": -0.24}}, {"form": "in place of Al, 1.3 Å from the plane", "such_places_per_nm2": 7.71, "r²SCAN": {"site_without_the_guest": {"neighbours": "6 Ni at a mean 2.48 Å and 6 Al at a mean 2.79 Å", "Voronoi_volume_A3": 12.9}, "guest_to_neighbours_A": {"Ni": [2.46, 2.46, 2.51, 2.51, 2.59, 2.59], "Al": [2.51, 2.85, 2.86, 2.87, 2.87, 2.88]}, "guest_Voronoi_volume_A3": 13.4, "largest_move_of_the_host_A": 0.1, "segregation_energy_eV": 0.19}}], "lowest_form": {"segregation_energy_eV": {"r²SCAN": -0.41, "PBEsol": -0.36, "RPBE": -0.3}, "agreement": "The methods agree on the sign. In r²SCAN, PBEsol and RPBE the boundary binds the guest. They span 0.11 eV, or 27% of the largest."}, "cohesion": {"method": "The cell is parted at the weakest cut that was found for the clean boundary (others may be as weak) by 13 Å of vacuum, with a dipole correction, and relaxed. The change in the work of separation is the guest's energy on the faces less that in its lowest form at the boundary (Rice and Wang's measure), so a positive one strengthens it and a negative one embrittles it. This is ideal brittle parting, with no plasticity, and it matters only as far as the guest gathers there. r²SCAN relaxed 3 of the potential's forms on the faces.", "lab_check": "Too few measurements could be compared to pass or fail our changes to cohesion in conducting compounds. r²SCAN had the right sign for 0 of 2 guests that mechanical tests find to strengthen NiAl's boundaries, or for 2 of 2 with the guest left where the cut finds it. No other compound was checked.", "doubts": ["Some of these results are doubtful; see the notes after them."], "with_the_guest_in_its_lowest_form_on_or_just_under_either_face": {"form": "in place of Al, 3.5 Å beneath the outermost plane of a face that ends in Ni", "r²SCAN": {"site_without_the_guest": {"neighbours": "8 Ni at a mean 2.45 Å and 6 Al at a mean 2.86 Å", "Voronoi_volume_A3": 11.4}, "guest_to_neighbours_A": {"Ni": [2.39, 2.39, 2.47, 2.47, 2.5, 2.5, 2.5, 2.5], "Al": [2.86, 2.87, 2.87, 2.9, 2.9, 2.92]}, "guest_Voronoi_volume_A3": 11.7, "largest_move_of_the_host_A": 0.06, "guest_Bader_charge_e": 0.43, "change_in_work_function_eV": 0.03, "segregation_energy_eV": -0.42}, "change_in_work_of_separation_eV_per_guest": {"r²SCAN": -0.01, "PBEsol": -0.04, "RPBE": -0.07}, "at_this_coverage": {"r²SCAN": {"J_m2": 0.0, "percent_of_the_clean_work": -0.1}}, "agreement": "In RPBE it lowers the work of separation of the boundary. In r²SCAN and PBEsol the value is within 0.05 eV of zero. They span 0.06 eV, or 86% of the largest."}, "with_the_guest_left_where_that_cut_finds_it": "the same form", "notes_on_the_results": {"doubts": ["In r²SCAN, on the faces, the cell without the guest is magnetic, which may be an artefact."]}}, "structure": {"about": "The lowest form at the boundary, relaxed in r²SCAN, in Å, from the guest outwards. The boundary is normal to z.", "cell": [[8.591, 0.0, 0.0], [0.0, 9.056, 0.0], [0.0, 0.0, 26.144]], "atoms": "W 0.00 0.00 0.00; Ni 1.44 1.86 0.61; Ni -1.44 1.86 0.61; Ni 1.42 0.83 -1.92; Ni -1.42 0.83 -1.92; Ni -1.39 -1.07 1.82; Ni 1.40 -1.07 1.82; Ni 1.42 -1.78 -1.17; Ni -1.42 -1.78 -1.17; Al 0.00 -2.78 0.52; Al 2.88 -0.03 -0.03; Al -2.88 -0.03 -0.03; Al 0.00 2.70 -1.14; Al 0.00 -0.92 -2.95; Al 0.00 -0.06 3.67; Ni -1.43 1.80 2.96; Ni 1.43 1.80 2.96; Al -2.86 -2.74 0.52; Al 2.87 -2.74 0.52; Al 0.00 3.63 1.79; Al 2.87 2.68 -1.15; Al -2.87 2.68 -1.15; Al 0.00 -2.78 3.09; Al 0.00 1.75 -3.80; Al 0.00 -3.65 -2.07; Al 2.86 -0.92 -2.95; Al -2.86 -0.92 -2.95; Al -2.87 -0.07 3.66; Al 2.87 -0.07 3.66; Ni 1.45 4.45 -0.23; Ni -1.45 4.45 -0.23; Ni 4.30 1.86 0.60; Ni -4.29 -1.07 1.81; Ni 4.29 0.85 -1.95; Ni -4.30 -1.80 -1.17; Ni 1.43 3.59 -2.95; Ni -1.44 3.59 -2.95; Ni 1.43 -2.73 -3.90; Ni -1.43 -2.73 -3.90; Al -2.87 3.64 1.81; Al 2.87 3.64 1.81; Ni 1.43 -0.05 -4.77; Ni -1.43 -0.05 -4.77; Al -2.87 -2.78 3.07; Al 2.87 -2.78 3.07; Al 2.86 1.75 -3.80; Al -2.86 1.75 -3.80; Al 2.86 -3.65 -2.07; Al -2.86 -3.65 -2.07; Ni 1.44 -1.83 4.77; Ni -1.44 -1.83 4.77; Al 0.00 2.65 4.71; Ni -4.29 1.79 2.96; Ni 1.44 0.83 5.53; Ni -1.44 0.83 5.53; Al 0.00 -1.83 -5.70; Ni -1.43 4.42 3.81; Ni 1.43 4.42 3.81; Al -2.86 2.65 4.70; Al 2.86 2.65 4.70; Ni 4.30 4.45 -0.23; Ni 4.29 3.60 -2.95; Ni 1.43 2.66 -5.61; Ni -1.43 2.66 -5.61; Ni 4.29 -0.04 -4.75; Ni 4.29 -2.73 -3.89; Al 0.00 4.49 -4.76; Al 0.00 -0.95 6.53; Al 0.00 0.86 -6.55; Al 2.87 -1.83 -5.70; Al -2.87 -1.83 -5.70; Ni -4.30 -1.84 4.78; Al 0.00 -3.68 5.66; Ni 4.30 0.82 5.54; Al 2.86 4.50 -4.76; Al -2.86 4.50 -4.76; Al 2.86 0.86 -6.55; Al -2.87 0.86 -6.55; Al 2.86 -0.95 6.54; Al -2.87 -0.95 6.54; Ni -4.30 4.42 3.81; Al 2.86 -3.68 5.65; Al -2.86 -3.68 5.65; Ni 4.29 2.66 -5.60; Ni 1.43 3.55 6.52; Ni -1.43 3.55 6.52; Al 0.00 1.73 7.38; Ni 1.43 -3.65 -6.56; Ni -1.44 -3.65 -6.56; Ni 1.43 -0.92 -7.55; Ni -1.44 -0.92 -7.55; Ni 1.43 -2.75 7.47; Ni -1.43 -2.75 7.47; Al 2.86 1.73 7.38; Al -2.86 1.73 7.38; Al 0.00 3.58 -7.43; Ni -1.43 -0.05 8.33; Ni 1.43 -0.05 8.33; Ni 4.30 3.56 6.51; Ni 1.43 1.73 -8.32; Ni -1.44 1.73 -8.32; Ni 4.29 -3.65 -6.56; Al 2.86 3.58 -7.43; Ni 4.29 -0.92 -7.55; Al -2.87 3.58 -7.43; Al 0.00 -2.75 -8.37; Ni 4.29 -2.75 7.48; Al 2.86 -2.75 -8.37; Al -2.87 -2.75 -8.37; Ni 4.29 -0.05 8.34; Al 0.00 -0.04 -9.43; Al 0.00 4.48 8.33; Al 0.00 -1.84 9.28; Ni 4.29 1.73 -8.32; Ni 1.43 2.65 9.19; Ni -1.43 2.65 9.18; Al 2.86 -0.04 -9.43; Al -2.87 -0.04 -9.43; Al 2.86 4.48 8.33; Al -2.86 4.48 8.33; Al 2.86 -1.84 9.28; Al -2.86 -1.84 9.28; Al 0.00 0.85 10.13; Al 0.00 2.67 -10.01; Ni 1.43 -1.90 -10.11; Ni -1.44 -1.90 -10.11; Ni 1.43 -4.52 -9.28; Ni -1.44 -4.52 -9.28; Ni 4.29 2.65 9.18; Al 2.86 0.85 10.13; Al -2.86 0.85 10.13; Al 2.86 2.67 -10.01; Al -2.87 2.67 -10.01; Ni 1.43 -3.66 10.14; Ni -1.43 -3.66 10.14; Ni 4.29 -1.90 -10.11; Ni 4.29 -4.53 -9.28; Ni 1.43 -0.93 11.13; Ni -1.43 -0.93 11.13; Ni 1.43 0.97 -11.28; Ni -1.44 0.97 -11.28; Al 0.00 3.58 11.01; Ni 4.29 -3.66 10.13; Al 0.00 -3.70 -11.28; Al 2.86 3.58 11.01; Al -2.87 3.58 11.01; Ni 4.29 -0.92 11.12; Ni 1.43 1.73 11.89; Ni -1.44 1.73 11.89; Ni 4.29 0.97 -11.28; Al 2.86 -3.70 -11.28; Al -2.87 -3.70 -11.28; Al 0.00 -2.76 11.95; Al 2.86 -2.76 11.95; Al -2.87 -2.76 11.95; Ni 1.43 -1.90 -12.46; Ni -1.44 -1.90 -12.46; Ni 4.29 1.73 11.89; Al 0.00 2.67 -12.56; Al 0.00 -0.04 13.01; Al 2.86 2.67 -12.56; Al -2.87 2.67 -12.56; Al 2.86 -0.04 13.01; Ni 4.29 -1.90 -12.46; Al -2.87 -0.04 13.01; Ni 1.43 -4.53 12.85; Ni -1.44 -4.53 12.85; Ni 4.29 -4.52 12.85"}, "run_times": ["relaxations with the learned potential PET-MAD, which propose the guest's sites, 3 runs (128 to 168 atoms): 112 to 260 s each on 16 vCPUs (AMD EPYC).", "r²SCAN relaxation, 8 runs (128 to 168 atoms): 86 to 344 s each on 8 vCPUs (AMD EPYC, Intel Xeon).", "r²SCAN single point, with a search for lower electronic states, in the DFT code, 8 runs (128 to 168 atoms): 30 to 95 s each on one H200.", "PBEsol stresses of the perfect crystal, for its lattice, in the DFT code (2 atoms): 5 s on 16 vCPUs (AMD EPYC).", "PBEsol single point, with a search for lower electronic states, in the DFT code, 2 runs (128 to 168 atoms): 26 to 32 s each on one H100.", "PBEsol single point, with a search for lower electronic states, in the DFT code (128 atoms): 56 s on 16 vCPUs (AMD EPYC).", "RPBE stresses of the perfect crystal, for its lattice, in the DFT code (2 atoms): 7 s on 16 vCPUs (AMD EPYC).", "RPBE single point, with a search for lower electronic states, in the DFT code (128 atoms): 23 s on one H100.", "RPBE single point, with a search for lower electronic states, in the DFT code (128 atoms): 88 s on 16 vCPUs (AMD EPYC).", "PBEsol single point, with a search for lower electronic states, in the DFT code, 3 runs (168 atoms): 22 to 35 s each on one H200.", "RPBE single point, with a search for lower electronic states, in the DFT code, 4 runs (168 atoms): 20 to 38 s each on one H200.", "r²SCAN relaxation, 4 runs (168 atoms): 24 to 49 s each on one H200.", "r²SCAN relaxation (168 atoms): 26 s on one H100.", "r²SCAN single point, with a search for lower electronic states, in the DFT code, 2 runs (168 atoms): 91 to 107 s each on one H100."]}